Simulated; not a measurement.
{"series": "Loss of NHMe2 from MH2(NHMe2) as a neutral molecule, in the gas", "what_changes": "the central atom, M", "about": "These values are gathered from the members' own records, and the series may have further members that aren't given here. A pair of members is compared in the methods that have both. The methods disagree on it if two put it in opposite orders, each by more than any stated margin, and it's otherwise too close to tell if one is within that margin. Signs are counted likewise. A percentage is null where the mean size is within the margin. Agreement between methods doesn't show that they're right.", "quantities": [{"quantity": "the reaction's enthalpy at 298 K, in kJ/mol", "methods_and_checks": ["Single points, in Gaussian bases, on PBE0-D3(BJ) structures, with shared vibrational and spin–orbit terms. CCSD(T) is in a triple-zeta basis, with MP2's correction to quadruple zeta. A member may never have been made. The check that follows covers only the members that are marked as within it. On 25 measured binding enthalpies of neutral ligands (mostly CO on transition metals, and amines and ethers on group 13), ωB97M-V is off by a mean of 13 kJ/mol (12%), and misses the marks that were set beforehand."], "members": [{"member": "SiH2(NHMe2)", "ωB97M-V": 140.5, "PBE0-D3(BJ)": 152.0, "r²SCAN-D4": 152.7, "ωB97M(2)": 143.7, "CCSD(T)": 139.8}, {"member": "GeH2(NHMe2)", "ωB97M-V": 116.3, "PBE0-D3(BJ)": 124.2, "r²SCAN-D4": 130.7, "ωB97M(2)": 122.8, "CCSD(T)": 120.1}, {"member": "SnH2(NHMe2)", "ωB97M-V": 103.2, "PBE0-D3(BJ)": 106.4, "r²SCAN-D4": 111.5, "ωB97M(2)": 107.4, "CCSD(T)": 104.6}], "agreement": {"margin": 4.0, "all methods": {"on_each_member's_sign": {"agree": 3, "disagree": 0}, "on_each_pair's_order": {"agree": 3, "disagree": 0}}, "PBE0-D3(BJ) against ωB97M-V": {"on_each_member's_sign": {"agree": 3, "disagree": 0}, "on_each_pair's_order": {"agree": 3, "disagree": 0}, "mean_difference": 7.53, "mean_absolute_difference_as_percent_of_the_mean_size": 6.3, "mean_absolute_difference_in_changes_between_members_as_percent_of_their_mean_size": 22.3}, "r²SCAN-D4 against ωB97M-V": {"on_each_member's_sign": {"agree": 3, "disagree": 0}, "on_each_pair's_order": {"agree": 3, "disagree": 0}, "mean_difference": 11.6, "mean_absolute_difference_as_percent_of_the_mean_size": 9.7, "mean_absolute_difference_in_changes_between_members_as_percent_of_their_mean_size": 16.4}, "ωB97M(2) against ωB97M-V": {"on_each_member's_sign": {"agree": 3, "disagree": 0}, "on_each_pair's_order": {"agree": 3, "disagree": 0}, "mean_difference": 4.63, "mean_absolute_difference_as_percent_of_the_mean_size": 3.9, "mean_absolute_difference_in_changes_between_members_as_percent_of_their_mean_size": 8.8}, "CCSD(T) against ωB97M-V": {"on_each_member's_sign": {"agree": 3, "disagree": 0}, "on_each_pair's_order": {"agree": 3, "disagree": 0}, "mean_difference": 1.5, "mean_absolute_difference_as_percent_of_the_mean_size": 1.6, "mean_absolute_difference_in_changes_between_members_as_percent_of_their_mean_size": 12.1}}}, {"quantity": "the length of the bond that breaks, in Å", "methods_and_checks": ["Relaxed in PBE0-D3(BJ), in the DFT code. On 33 measured gas-phase bond lengths, PBE0-D3(BJ) is off by a mean of 0.009 Å (0.5%), and passes the marks that were set beforehand."], "members": [{"member": "SiH2(NHMe2)", "PBE0-D3(BJ)": 2.006}, {"member": "GeH2(NHMe2)", "PBE0-D3(BJ)": 2.14}, {"member": "SnH2(NHMe2)", "PBE0-D3(BJ)": 2.358}]}]}